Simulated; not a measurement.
{"formula": "C4H16ClI5N8S4", "space_group": "P2_1/c", "property": "electric field gradients and quadrupole couplings", "method": {"name": "r²SCAN+rVV10", "program": "dft", "known_error": "In our tests on 74 crystals, 83 quadrupole couplings of various elements lay typically 10% from the measured ones, and within 25% four times in five, though small ones can be far off."}, "notes": ["The gradients are for atoms at rest. Vzz is the tensor's principal value of largest size. A coupling is the size of eQVzz/h, for the isotope's tabulated quadrupole moment Q (Stone, IAEA, INDC(NDS)-0833, 2021). A site's number counts its element's sites in the structure's order.", "Spin–orbit coupling is left out, which can move the gradients at and beside I. In our tests it moved some heavy elements' by next to nothing, and Bi's in Bi₂Se₃ by over half.", "Our tests had no ²H, and no ¹⁴N in a molecule. Where water or a CH₃, NH₃ or NH₄ group turns, a measured coupling is an average, and can be far smaller.", "The remaining notes are on the crystal's structure and ground state.", "In a crystal of molecules, the gap in r²SCAN+rVV10 was typically 35 to 45% narrower than by G₀W₀ in our tests.", "With spin–orbit coupling a gap in r²SCAN+rVV10 is usually too narrow, so it needn't be nearer the real one than the gap without."], "caution": "The crystal's structure or ground state is in some doubt; see the notes after the results.", "values": {"sites": {"C1": {"Vzz_1e21_V_per_m2": 2.61, "asymmetry": 0.3}, "C2": {"Vzz_1e21_V_per_m2": 2.65, "asymmetry": 0.33}, "H1": {"Vzz_1e21_V_per_m2": 3.03, "asymmetry": 0.19, "isotope": "2H", "quadrupole_coupling_size_MHz": 0.209, "highest_NQR_line_MHz": 0.167}, "H2": {"Vzz_1e21_V_per_m2": 3.06, "asymmetry": 0.19, "isotope": "2H", "quadrupole_coupling_size_MHz": 0.211, "highest_NQR_line_MHz": 0.168}, "H3": {"Vzz_1e21_V_per_m2": 3.21, "asymmetry": 0.16, "isotope": "2H", "quadrupole_coupling_size_MHz": 0.222, "highest_NQR_line_MHz": 0.176}, "H4": {"Vzz_1e21_V_per_m2": 3.17, "asymmetry": 0.17, "isotope": "2H", "quadrupole_coupling_size_MHz": 0.219, "highest_NQR_line_MHz": 0.174}, "H5": {"Vzz_1e21_V_per_m2": 3.3, "asymmetry": 0.17, "isotope": "2H", "quadrupole_coupling_size_MHz": 0.228, "highest_NQR_line_MHz": 0.181}, "H6": {"Vzz_1e21_V_per_m2": 3.3, "asymmetry": 0.17, "isotope": "2H", "quadrupole_coupling_size_MHz": 0.228, "highest_NQR_line_MHz": 0.181}, "H7": {"Vzz_1e21_V_per_m2": 3.3, "asymmetry": 0.19, "isotope": "2H", "quadrupole_coupling_size_MHz": 0.228, "highest_NQR_line_MHz": 0.182}, "H8": {"Vzz_1e21_V_per_m2": 3.24, "asymmetry": 0.18, "isotope": "2H", "quadrupole_coupling_size_MHz": 0.224, "highest_NQR_line_MHz": 0.178}, "N1": {"Vzz_1e21_V_per_m2": -6.51, "asymmetry": 0.5, "isotope": "14N", "quadrupole_coupling_size_MHz": 3.22, "highest_NQR_line_MHz": 2.81}, "N2": {"Vzz_1e21_V_per_m2": -6.29, "asymmetry": 0.52, "isotope": "14N", "quadrupole_coupling_size_MHz": 3.11, "highest_NQR_line_MHz": 2.73}, "N3": {"Vzz_1e21_V_per_m2": -6.79, "asymmetry": 0.39, "isotope": "14N", "quadrupole_coupling_size_MHz": 3.36, "highest_NQR_line_MHz": 2.85}, "N4": {"Vzz_1e21_V_per_m2": -6.72, "asymmetry": 0.42, "isotope": "14N", "quadrupole_coupling_size_MHz": 3.32, "highest_NQR_line_MHz": 2.84}, "S1": {"Vzz_1e21_V_per_m2": -26.2, "asymmetry": 0.71, "isotope": "33S", "quadrupole_coupling_size_MHz": 43.9, "highest_NQR_line_MHz": 23.7}, "S2": {"Vzz_1e21_V_per_m2": -26.3, "asymmetry": 0.7, "isotope": "33S", "quadrupole_coupling_size_MHz": 44.1, "highest_NQR_line_MHz": 23.8}, "I1": {"Vzz_1e21_V_per_m2": 141, "asymmetry": 0.05, "isotope": "127I", "quadrupole_coupling_size_MHz": 2338, "highest_NQR_line_MHz": 701}, "I2": {"Vzz_1e21_V_per_m2": 70.6, "asymmetry": 0.05, "isotope": "127I", "quadrupole_coupling_size_MHz": 1175, "highest_NQR_line_MHz": 352}, "I3": {"Vzz_1e21_V_per_m2": -1.34, "asymmetry": 0.56, "isotope": "127I", "quadrupole_coupling_size_MHz": 22.2, "highest_NQR_line_MHz": 6.33}, "Cl": {"Vzz_1e21_V_per_m2": -4.22, "asymmetry": 0.05, "Vzz_axis": "at 85° to the line to its nearest atom, an H", "isotope": "35Cl", "quadrupole_coupling_size_MHz": 8.33, "highest_NQR_line_MHz": 4.17}}}, "structure": {"cell": {"a": 9.572, "b": 9.706, "c": 14.01, "beta": 111.41}, "sites": [["C", "4e", 0.2421, 0.0551, 0.7782], ["C", "4e", 0.2469, 0.0649, 0.3436], ["H", "4e", 0.1791, 0.5399, 0.9446], ["H", "4e", 0.184, 0.5473, 0.1426], ["H", "4e", 0.3253, 0.6245, 0.2481], ["H", "4e", 0.3299, 0.6129, 0.9176], ["H", "4e", 0.3149, 0.1336, 0.9242], ["H", "4e", 0.3285, 0.1473, 0.2396], ["H", "4e", 0.3929, 0.5226, 0.4071], ["H", "4e", 0.4093, -0.0067, 0.2981], ["N", "4e", 0.2524, 0.5451, 0.2182], ["N", "4e", 0.2509, 0.5374, 0.9056], ["N", "4e", 0.323, 0.0581, 0.8762], ["N", "4e", 0.3381, 0.0735, 0.2933], ["S", "4e", 0.1094, 0.1931, 0.3348], ["S", "4e", 0.1115, 0.1874, 0.7158], ["I", "2a", 0, 0, 0], ["I", "4e", 0.2783, 0.6623, 0.5715], ["I", "4e", 0.4455, 0.2391, 0.609], ["Cl", "2c", 0, 0, 0.5]], "relaxed_in": "r²SCAN+rVV10", "starting_structure": "a measured one from the Crystallography Open Database"}, "ground_state": {"method": "r²SCAN+rVV10", "program": "dft", "energy_above_hull_meV_per_atom": 88, "magnetic_order": "none"}, "notes_on_the_results": {"notes": ["Among the atoms of Cl, Vzz lies along 2 different directions.", "By Löwdin's projections, Cl's p orbital along the axis of Vzz holds 1.95 electrons, and the two across it 1.85 each on average. These counts move charge from anions to cations, so they compare only between sites with like neighbours, and to about 0.03 electron. In our tests an imbalance of under 0.2 electron followed the gradient poorly.", "The remaining notes are on the crystal's structure and ground state.", "The ground state's band edges weren't searched for again with spin–orbit coupling, so its gap with that may be too wide."]}, "run_times": {"this_property": ["r²SCAN+rVV10 single point with electric field gradients (76 atoms, 36 k-points): 50 s on 16 vCPUs (Intel Xeon).", "r²SCAN+rVV10 single point (76 atoms, 36 k-points): 75 s on 16 vCPUs (Intel Xeon).", "Together these used 33 vCPU-minutes."]}}